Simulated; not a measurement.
{"formula": "GdRhSi3", "space_group": "I4mm", "property": "Bader charges", "method": {"name": "r²SCAN, with Bader's analysis of the density", "program": "our DFT code", "known_error": "In our tests on over 100 crystals, our DFT code's and VASP's mean charges of an element differed by 0.01 e in the median, and by about 0.3 e at most, in perchlorates, where our DFT code's match a calculation with all the electrons."}, "notes": ["Sites are numbered by element in the order of the structure's list, and are given only where an element's atoms differ by 0.05 e or more.", "A Bader charge is not an oxidation state: in a salt it's usually smaller, and in an alloy it also counts how the atoms share the space.", "Our own script averages the atoms' charges, and gives any maximum of the density on a bond between two like atoms of a non-metal or metalloid to those atoms.", "Electrons between the atoms, as in an electride, count as an atom's unless the density has a maximum there.", "The remaining notes are on the crystal's structure and ground state.", "r²SCAN can choose the wrong magnetic order in a metal."], "structure": {"cell": {"a": 4.169, "c": 9.785}, "sites": [["Gd", "2a", 0, 0, 0], ["Rh", "2a", 0, 0, 0.3446], ["Si", "2a", 0, 0, 0.5826], ["Si", "4b", 0, 0.5, 0.2336]], "relaxed_in": "r²SCAN", "starting_structure": "a calculated one from the Open Quantum Materials Database"}, "values": {"mean_charges_e": {"Gd": 1.61, "Rh": -1.69, "Si": 0.03}, "charges_of_unlike_sites_e": {"Si1": -0.39, "Si2": 0.23}, "mean_basin_volumes_Å3": {"Gd": 16.9, "Rh": 21.4, "Si": 15.6}}, "ground_state": {"method": "r²SCAN", "program": "our DFT code", "energy_above_hull_meV_per_atom": 0, "magnetic_order": "antiferromagnetic"}, "run_times": {"this_property": ["Our DFT code, r²SCAN single point with Bader charges (10 atoms, 576 k-points, spin-polarised): 28 s on 16 vCPUs (AMD EPYC)."]}}